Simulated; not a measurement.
{"series": "H in the O vacancy → the vacancy + H on a nearby anion, in a cell of charge +1, at the vacancy that O214 leaves in a stack of amorphous Al₂O₃ on amorphous InGa₃Zn₂O₈, and in stacks made from the same glass, by the channel's share of In among In and Ga", "what_changes": "the channel's share of In among In and Ga, and with it the glass's own bonds and built-in field, as it rearranged when its cations were replaced. So a change between members is partly an accident of this small cell, and needn't have the sign of the mean over a film", "about": "These values are gathered from the members' own records, and the series may have further members that aren't given here. A pair of members is compared in the methods that have both. The methods disagree on it if two put it in opposite orders, each by more than any stated margin, and it's otherwise too close to tell if one is within that margin. Signs are counted likewise. A percentage is null where the mean size is within the margin. Agreement between methods doesn't show that they're right.", "quantities": [{"quantity": "the barrier from the start, in eV", "methods_and_checks": ["Plane-wave PAW DFT, with waves that fade out about a cutoff of 510 eV and end at 561, the one k-point (¼, ¼, ¼) and 0.01 eV of Gaussian smearing. A learned potential proposed each route, and r²SCAN and HSE06 each relaxed its ends and its elastic band, unless a member's note says otherwise. The other hybrids are single points on HSE06's path, and the other functionals on r²SCAN's. Each member has its own lowest route, so the partner atoms can differ, as well as what the series changes. A route has a start and an end. Each is this route's own local minimum, with the reactants or the products side by side, and their lowest form can lie well under it. Against 10 measured activation energies of H₂'s reaction with dangling bonds and of the H's loss, with zero-point terms, HSE06 was 0.35 eV off on average (16% of their size). That missed our marks, but beat predicting no change between like cases. The others' mean misses were: HISS 0.36 eV (17%), r²SCAN 0.39 eV (18%). At the Si and Ge of a channel, its barriers counted from H₂ in the gas were on average 0.33 eV too low (21%), and its energies to free an H atom 0.48 eV too high (18%). Some of the measured barriers count from H₂ dissolved in the oxide, which could move that first error by 0.1 eV (6%) either way. Those are all in Si, SiGe, SiC or SiO₂, and no other material's, passivant's or step's energy was checked."], "members": [{"member": "25%: a vacancy of O, with amorphous InGa₃Zn₂O₈", "note": "In r²SCAN another route's end, with the products placed otherwise, lies 0.59 eV under this one's, so the barrier from there is that much higher.", "HSE06": 1.78, "HISS": 1.87, "r²SCAN": 1.78}, {"member": "50%: a vacancy of O, with amorphous InGaZnO₄", "note": "In r²SCAN another route's end, with the products placed otherwise, lies 0.77 eV under this one's, so the barrier from there is that much higher.", "HSE06": 1.53, "HISS": 1.62, "r²SCAN": 1.58}, {"member": "75%: a vacancy of O, with amorphous In₃GaZn₂O₈", "note": "In r²SCAN another route's end, with the products placed otherwise, lies 0.61 eV under this one's, so the barrier from there is that much higher.", "HSE06": 1.65, "HISS": 1.78, "r²SCAN": 1.69}], "agreement": {"margin": 0.05, "all methods": {"on_each_member's_sign": {"agree": 3, "disagree": 0}, "on_each_pair's_order": {"agree": 3, "disagree": 0}}, "HISS against HSE06": {"on_each_member's_sign": {"agree": 3, "disagree": 0}, "on_each_pair's_order": {"agree": 3, "disagree": 0}, "mean_difference": 0.103, "mean_absolute_difference_as_percent_of_the_mean_size": 6.3, "mean_absolute_difference_in_changes_between_members_as_percent_of_their_mean_size": 16.0}, "r²SCAN against HSE06": {"on_each_member's_sign": {"agree": 3, "disagree": 0}, "on_each_pair's_order": {"agree": 3, "disagree": 0}, "mean_difference": 0.03, "mean_absolute_difference_as_percent_of_the_mean_size": 1.8, "mean_absolute_difference_in_changes_between_members_as_percent_of_their_mean_size": 20.0}}}, {"quantity": "the reverse barrier, in eV", "methods_and_checks": ["Plane-wave PAW DFT, with waves that fade out about a cutoff of 510 eV and end at 561, the one k-point (¼, ¼, ¼) and 0.01 eV of Gaussian smearing. A learned potential proposed each route, and r²SCAN and HSE06 each relaxed its ends and its elastic band, unless a member's note says otherwise. The other hybrids are single points on HSE06's path, and the other functionals on r²SCAN's. Each member has its own lowest route, so the partner atoms can differ, as well as what the series changes. A route has a start and an end. Each is this route's own local minimum, with the reactants or the products side by side, and their lowest form can lie well under it. Against 10 measured activation energies of H₂'s reaction with dangling bonds and of the H's loss, with zero-point terms, HSE06 was 0.35 eV off on average (16% of their size). That missed our marks, but beat predicting no change between like cases. The others' mean misses were: HISS 0.36 eV (17%), r²SCAN 0.39 eV (18%). At the Si and Ge of a channel, its barriers counted from H₂ in the gas were on average 0.33 eV too low (21%), and its energies to free an H atom 0.48 eV too high (18%). Some of the measured barriers count from H₂ dissolved in the oxide, which could move that first error by 0.1 eV (6%) either way. Those are all in Si, SiGe, SiC or SiO₂, and no other material's, passivant's or step's energy was checked."], "members": [{"member": "25%: a vacancy of O, with amorphous InGa₃Zn₂O₈", "note": "In r²SCAN another route's end, with the products placed otherwise, lies 0.59 eV under this one's, so the barrier from there is that much higher.", "HSE06": 0.37, "HISS": 0.37, "r²SCAN": 0.28}, {"member": "50%: a vacancy of O, with amorphous InGaZnO₄", "note": "In r²SCAN another route's end, with the products placed otherwise, lies 0.77 eV under this one's, so the barrier from there is that much higher.", "HSE06": 0.6, "HISS": 0.59, "r²SCAN": 0.52}, {"member": "75%: a vacancy of O, with amorphous In₃GaZn₂O₈", "note": "In r²SCAN another route's end, with the products placed otherwise, lies 0.61 eV under this one's, so the barrier from there is that much higher.", "HSE06": 0.55, "HISS": 0.52, "r²SCAN": 0.49}], "agreement": {"margin": 0.05, "all methods": {"on_each_member's_sign": {"agree": 3, "disagree": 0}, "on_each_pair's_order": {"agree": 2, "disagree": 0, "too_close_to_tell": 1}}, "HISS against HSE06": {"on_each_member's_sign": {"agree": 3, "disagree": 0}, "on_each_pair's_order": {"agree": 2, "disagree": 0, "too_close_to_tell": 1}, "mean_difference": -0.0133, "mean_absolute_difference_as_percent_of_the_mean_size": 2.6, "mean_absolute_difference_in_changes_between_members_as_percent_of_their_mean_size": 13.0}, "r²SCAN against HSE06": {"on_each_member's_sign": {"agree": 3, "disagree": 0}, "on_each_pair's_order": {"agree": 2, "disagree": 0, "too_close_to_tell": 1}, "mean_difference": -0.0767, "mean_absolute_difference_as_percent_of_the_mean_size": 15.1, "mean_absolute_difference_in_changes_between_members_as_percent_of_their_mean_size": 13.0}}}, {"quantity": "the reaction energy, in eV", "methods_and_checks": ["Plane-wave PAW DFT, with waves that fade out about a cutoff of 510 eV and end at 561, the one k-point (¼, ¼, ¼) and 0.01 eV of Gaussian smearing. A learned potential proposed each route, and r²SCAN and HSE06 each relaxed its ends and its elastic band, unless a member's note says otherwise. The other hybrids are single points on HSE06's path, and the other functionals on r²SCAN's. Each member has its own lowest route, so the partner atoms can differ, as well as what the series changes. A route has a start and an end. Each is this route's own local minimum, with the reactants or the products side by side, and their lowest form can lie well under it. Against 10 measured activation energies of H₂'s reaction with dangling bonds and of the H's loss, with zero-point terms, HSE06 was 0.35 eV off on average (16% of their size). That missed our marks, but beat predicting no change between like cases. The others' mean misses were: HISS 0.36 eV (17%), r²SCAN 0.39 eV (18%). At the Si and Ge of a channel, its barriers counted from H₂ in the gas were on average 0.33 eV too low (21%), and its energies to free an H atom 0.48 eV too high (18%). Some of the measured barriers count from H₂ dissolved in the oxide, which could move that first error by 0.1 eV (6%) either way. Those are all in Si, SiGe, SiC or SiO₂, and no other material's, passivant's or step's energy was checked."], "members": [{"member": "25%: a vacancy of O, with amorphous InGa₃Zn₂O₈", "note": "In r²SCAN another route's end, with the products placed otherwise, lies 0.59 eV under this one's, so the barrier from there is that much higher.", "HSE06": 1.41, "HISS": 1.5, "r²SCAN": 1.49}, {"member": "50%: a vacancy of O, with amorphous InGaZnO₄", "note": "In r²SCAN another route's end, with the products placed otherwise, lies 0.77 eV under this one's, so the barrier from there is that much higher.", "HSE06": 0.93, "HISS": 1.03, "r²SCAN": 1.06}, {"member": "75%: a vacancy of O, with amorphous In₃GaZn₂O₈", "note": "In r²SCAN another route's end, with the products placed otherwise, lies 0.61 eV under this one's, so the barrier from there is that much higher.", "HSE06": 1.1, "HISS": 1.26, "r²SCAN": 1.2}], "agreement": {"margin": 0.05, "all methods": {"on_each_member's_sign": {"agree": 3, "disagree": 0}, "on_each_pair's_order": {"agree": 3, "disagree": 0}}, "HISS against HSE06": {"on_each_member's_sign": {"agree": 3, "disagree": 0}, "on_each_pair's_order": {"agree": 3, "disagree": 0}, "mean_difference": 0.117, "mean_absolute_difference_as_percent_of_the_mean_size": 10.2, "mean_absolute_difference_in_changes_between_members_as_percent_of_their_mean_size": 14.6}, "r²SCAN against HSE06": {"on_each_member's_sign": {"agree": 3, "disagree": 0}, "on_each_pair's_order": {"agree": 3, "disagree": 0}, "mean_difference": 0.103, "mean_absolute_difference_as_percent_of_the_mean_size": 9.0, "mean_absolute_difference_in_changes_between_members_as_percent_of_their_mean_size": 10.4}}}]}